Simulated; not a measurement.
{"formula": "IrSbAs", "space_group": "P2_1/c", "property": "elastic stiffness", "method": {"name": "r²SCAN, from the stresses under strains of about 1% with the atoms relaxed, at 0 K", "program": "dft", "known_error": "In our tests of r²SCAN on semiconductors and insulators without moments, the bulk modulus was typically 6% from the measured one (167 crystals), and the shear modulus 4%, mostly too high (57)."}, "notes": ["The constants are the independent ones, in Voigt's notation, with x along a and y in the plane of a and b.", "The first three moduli are a polycrystal's, as Hill's means of Reuss's and Voigt's bounds, and they give the sound speeds and the Debye temperature. The hydrostatic bulk modulus is a single crystal's, in the limit of zero pressure. The minimum conductivity is Cahill's estimate of what vibrations alone would carry in the same solid fully disordered, at high temperature, and isn't the crystal's.", "An elastically stable crystal can still have unstable vibrations.", "The values leave out spin–orbit coupling."], "caution": "The crystal's structure or ground state is in some doubt; see the notes after the results.", "structure": {"cell": {"a": 6.383, "b": 6.344, "c": 6.442, "beta": 113.64}, "sites": [["Ir", "4e", 0.2153, 0.008, 0.204], ["Sb", "4e", 0.3459, 0.6276, 0.1301], ["As", "4e", 0.1524, 0.136, 0.8226]], "relaxed_in": "r²SCAN", "starting_structure": "a calculated one from the Alexandria database"}, "values": {"bulk_modulus_GPa": 149, "shear_modulus_GPa": 97.6, "young_modulus_GPa": 241, "poisson_ratio": 0.23, "elastically_stable": true, "elastic_constants_GPa": {"C11": 275, "C12": 77.7, "C13": 79.7, "C22": 339, "C23": 68.6, "C33": 286, "C44": 88.5, "C55": 83.4, "C66": 111, "C15": 14.4, "C25": -19.6, "C35": -21.8, "C46": -27.8}, "density_g_per_cm3": 10.8, "hydrostatic_bulk_modulus_GPa": 149, "bulk_modulus_bounds_GPa": [149, 150], "shear_modulus_bounds_GPa": [93.8, 101], "universal_anisotropy_index": 0.42, "bulk_over_shear_modulus": 1.53, "young_moduli_along_x_y_z_GPa": [236, 305, 250], "linear_compressibilities_along_x_y_z_per_TPa": [2.34, 1.96, 2.43], "longitudinal_sound_speed_km_per_s": 5.09, "transverse_sound_speed_km_per_s": 3.01, "mean_sound_speed_km_per_s": 3.33, "debye_temperature_K": 366, "minimum_lattice_thermal_conductivity_W_per_m_K": 0.84}, "measured": ["Measured: density 11.04 g/cm³ (arsenopyrite, 298 K)."], "ground_state": {"method": "r²SCAN", "program": "dft", "energy_above_hull_meV_per_atom": 0, "magnetic_order": "none"}, "notes_on_the_results": {"notes": ["The remaining notes are on the crystal's structure and ground state.", "Without spin–orbit coupling, a narrow gap in r²SCAN of a compound of Sb, Te, Hg or Tl can be too wide as well as too narrow."]}, "run_times": {"this_property": ["r²SCAN relaxation in a fixed cell for the elastic constants, 8 runs (12 atoms, 240 k-points): from 22 s (4 steps) to 45 s (5 steps) on 16 vCPUs (AMD EPYC), summing to 4.2 min."]}}